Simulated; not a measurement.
{"formula": "KNa3Au2As2", "space_group": "Pm", "property": "spin–orbit splittings at the band edges", "method": {"name": "r²SCAN with spin–orbit coupling", "program": "dft", "known_error": "In our tests on 11 semiconductors with no atom heavier than tellurium, r²SCAN's split-off energies were typically 5% under the measured ones (in Carrier and Wei, arXiv:cond-mat/0403409), while its gaps are usually too narrow, and its spin splittings have had only one test against measurement (Sakano et al., arXiv:1205.3005)."}, "notes": ["The bands, and so the gap, were made self-consistent with spin–orbit coupling, with no atom moved.", "Coordinates of k are in the reciprocal axes of the conventional cell.", "The remaining notes are on the crystal's structure and ground state.", "With spin–orbit coupling a gap in r²SCAN is usually too narrow, so it needn't be nearer the real one than the gap without."], "structure": {"cell": {"a": 5.703, "b": 5.851, "c": 6.001, "beta": 103.28}, "sites": [["K", "1a", 0, 0, 0], ["Na", "1a", 0.3561, 0, 0.6517], ["Na", "1b", 0.0693, 0.5, 0.3382], ["Na", "1b", 0.7004, 0.5, 0.6774], ["Au", "2c", 0.5371, 0.2531, 0.1694], ["As", "1a", 0.7951, 0, 0.4618], ["As", "1b", 0.2611, 0.5, 0.8786]], "relaxed_in": "r²SCAN", "starting_structure": "a calculated one from the Open Quantum Materials Database"}, "values": {"r²SCAN_gap_without_the_coupling_eV": 0.72, "r²SCAN_gap_with_the_coupling_eV": 0.61, "valence_top_at": "zone-boundary point k = (0.5, 0, −0.5)", "conduction_bottom_at": "near k = (0, 0.01, 0)", "valence_spin_splitting_meV": 0, "valence_spin_splitting_coefficient_α_eV_Å": "under 0.05", "conduction_spin_splitting_meV": 19, "conduction_spin_splitting_coefficient_α_eV_Å": 0.84}, "ground_state": {"method": "r²SCAN", "program": "dft", "energy_above_hull_meV_per_atom": 26, "magnetic_order": "none"}, "notes_on_the_results": {"notes": ["Without the coupling, neither edge is a threefold level that lies clear of the other bands, so no split-off energy is given.", "Spins at the valence edge: the band's two branches lie within 1 meV of each other. Near the zone-boundary point k = (0.5, 0, −0.5) they have no splitting that is linear in k, or one with a coefficient under 0.05 eV Å. The fit gives about 0.044, which is too small to be resolved here.", "Spins at the conduction edge: the band's two branches lie 19 meV apart. The edge lies 0.011 Å⁻¹ from Γ, where time reversal makes them meet, and 4.2 meV lower than the band there. Near Γ they part by 2αk, with a linear coefficient α of 0.84 eV Å along [0 1 0], 0.20 roughly along [1 0 1], and next to nothing at right angles to both. The spins keep mostly to one axis, along [3 0 −2]. Their component along it makes up 94% of their squared length, with each direction of k weighted by its splitting squared. Rashba's pattern makes up 46% of the spins' squared length, with the same weights.", "The remaining notes are on the crystal's structure and ground state.", "At its size, the gap in r²SCAN is typically 20 to 40% too narrow, by our tests, and can be under half the real one."]}, "run_times": {"this_property": ["r²SCAN+SOC single point with band energies (8 atoms, 90 k-points, with a search for the band edges over many further k-points): 52 s on 16 vCPUs (Intel Xeon)."]}}